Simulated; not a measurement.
{"formula": "In2Te2Se", "space_group": "I4_1md", "property": "Seebeck coefficient against doping and temperature", "of": {"carriers": "holes"}, "method": {"name": "Boltzmann equation at a constant relaxation time, on r²SCAN's bands with spin–orbit coupling and without rVV10", "program": "The DFT code and BoltzTraP2 26.3.1", "known_error": "In our only tests with gaps over 1 eV in r²SCAN, on three oxides and TiCoSb, whose gaps reach 2.2 eV, it fell short of all 14 measured coefficients, typically by a third."}, "notes": ["BoltzTraP2 interpolated the bands from 134 k-points that symmetry leaves distinct, and misses further points near the edges by about 1 meV.", "Each mass is that of one parabolic band with as many holes and the same conductivity or Seebeck coefficient.", "The values without an axis are for grains of all orientations side by side.", "While one sign of carrier conducts, the coefficient depends on how the relaxation time changes with energy, and not on its length. The second set of values has scattering in proportion to the density of states, which in doped crystals missed measurements by more, nearly always falling short, and sometimes had the wrong sign.", "Doping only moves the Fermi level in the static crystal's bands, which is crude at 10²¹ per cm³. Phonon drag and polarons are left out, and whether the crystal can be so doped or so heated isn't calculated.", "The remaining notes are on the crystal's structure and ground state.", "The gap in r²SCAN+rVV10 is typically 20 to 30% too narrow, by our tests.", "With spin–orbit coupling a gap in r²SCAN+rVV10 is usually too narrow, so it needn't be nearer the real one than the gap without."], "structure": {"cell": {"a": 7.917, "c": 12.769}, "sites": [["In", "8b", 0, 0.2413, 0], ["Te", "8b", 0, 0.2371, 0.2191], ["Se", "4a", 0, 0, 0.6315]], "relaxed_in": "r²SCAN+rVV10", "starting_structure": "a calculated one from the Alexandria database"}, "values": {"net_doping_per_cm3": [1e+18, 1e+19, 1e+20, 1e+21], "seebeck_coefficient_microvolt_per_K": {"300 K": [426, 242, 121, 59], "600 K": [587, 393, 224, 96], "900 K": [670, 474, 286, 119]}, "seebeck_coefficient_with_scattering_by_density_of_states_microvolt_per_K": {"300 K": [332, 149, 38, 32], "600 K": [458, 265, 107, 64], "900 K": [547, 352, 176, 88]}, "seebeck_coefficient_by_axis_microvolt_per_K": {"a": {"300 K": [426, 242, 123, 61], "600 K": [590, 396, 229, 99], "900 K": [675, 478, 290, 121]}, "c": {"300 K": [430, 244, 107, -2], "600 K": [548, 352, 172, 18], "900 K": [602, 407, 215, 42]}}, "conductivity_over_relaxation_time_1e18_per_ohm_m_s": {"300 K": [0.055, 0.52, 4.2, 37], "600 K": [0.043, 0.43, 4.0, 35], "900 K": [0.039, 0.38, 3.7, 34]}, "conductivity_over_relaxation_time_by_axis_1e18_per_ohm_m_s": {"a": {"300 K": [0.074, 0.7, 5.7, 53], "600 K": [0.059, 0.59, 5.5, 51], "900 K": [0.054, 0.54, 5.3, 49]}, "c": {"300 K": [0.015, 0.15, 1.2, 4.1], "600 K": [0.011, 0.11, 0.91, 3.6], "900 K": [0.0075, 0.074, 0.67, 3.1]}}, "undoped_seebeck_coefficient_microvolt_per_K": {"900 K": 69}, "undoped_seebeck_coefficient_with_scattering_by_density_of_states_microvolt_per_K": {"900 K": 143}, "undoped_seebeck_coefficient_by_axis_microvolt_per_K": {"a": {"900 K": 198}, "c": {"900 K": -597}}, "undoped_conductivity_over_relaxation_time_1e18_per_ohm_m_s": {"900 K": 0.0012}, "undoped_conductivity_over_relaxation_time_by_axis_1e18_per_ohm_m_s": {"a": {"900 K": 0.0015}, "c": {"900 K": 0.00057}}, "undoped_carriers_of_each_sign_per_cm3": {"900 K": 1.6e+16}, "fermi_level_below_the_valence_band_top_eV": {"300 K": [-0.06, 0.01, 0.1, 0.29], "600 K": [-0.2, -0.07, 0.06, 0.28], "900 K": [-0.37, -0.19, 0.0, 0.26]}, "conductivity_mass_in_electron_masses": {"300 K": [0.51, 0.54, 0.68, 0.77], "600 K": [0.65, 0.66, 0.71, 0.8], "900 K": [0.73, 0.73, 0.75, 0.84]}, "seebeck_mass_in_electron_masses": {"300 K": [0.59, 0.64, 0.98, 2.0], "600 K": [1.0, 1.1, 1.3, 1.7], "900 K": [1.3, 1.3, 1.4, 1.5]}, "highest_power_factor_over_relaxation_time_1e10_W_per_m_K2_s": {"300 K": 13, "600 K": 35, "900 K": 51}, "doping_at_that_power_factor_per_cm3": {"300 K": 8e+20, "600 K": 7e+20, "900 K": 6e+20}, "seebeck_coefficient_at_that_power_factor_microvolt_per_K": {"300 K": 65, "600 K": 119, "900 K": 152}, "with_a_coefficient_of_at_least_100_microvolt_per_K": {"highest_power_factor_over_relaxation_time_1e10_W_per_m_K2_s": {"300 K": 8.2}, "doping_at_that_power_factor_per_cm3": {"300 K": 2e+20}, "seebeck_coefficient_at_that_power_factor_microvolt_per_K": {"300 K": 101}}, "gap_of_these_bands_eV": 1.41}, "ground_state": {"method": "r²SCAN+rVV10", "program": "dft", "energy_above_hull_meV_per_atom": 83, "magnetic_order": "none"}, "notes_on_the_results": {"notes": ["The bands have a gap of 1.41 eV, against a gap of 1.54 eV without spin–orbit coupling.", "Within 0.3 eV of their top, the valence bands have maxima at Γ (one valley) and at Γ (one valley, 0.13 eV lower).", "The undoped values hang on the gap, and the coefficient above all on the assumption that electrons and holes have the same relaxation time. At 900 K they hold only for a perfect crystal, since a real one's defects can outnumber so few carriers. At 300 and 600 K the gap is too wide for the sums to give them.", "The highest power factor is sought among the dopings of 10¹⁷ to 10²¹ per cm³ that give the coefficient the carriers' own sign, and leave the Fermi level within 0.5 eV of the gap. At 300 K its coefficient is under 100 μV/K in size, so the carriers' own conduction of heat would leave a poor thermoelectric."]}, "run_times": {"this_property": ["r²SCAN single point, 2 runs (10 atoms): 15 s (3×3×3 k-mesh) and 34 s (5×5×5 k-mesh) on 4 vCPUs (AMD EPYC).", "r²SCAN single point with band energies, 2 runs (10 atoms, 3×3×3 k-mesh): 19 s (bands at 3 k-points) and 30 s (bands at 21 k-points) on 4 vCPUs (AMD EPYC).", "r²SCAN+SOC single point with band energies, 3 runs (10 atoms, 3×3×3 k-mesh): from 49 s (bands at 18 k-points) to 87 s (bands at 79 k-points) on 16 vCPUs (Intel Xeon), summing to 3.2 min.", "r²SCAN+SOC single point with band energies (10 atoms, 3×3×3 k-mesh, bands at 3 k-points): 34 s on 4 vCPUs (Intel Xeon).", "BoltzTraP2, band interpolation and Boltzmann transport (10 atoms, 16 bands, 134 irreducible k-points): 9 s on 4 vCPUs (AMD EPYC).", "BoltzTraP2, band interpolation and search for valleys (10 atoms, 16 bands, 134 irreducible k-points): 8 s on 4 vCPUs (AMD EPYC).", "Together these used 61 vCPU-minutes."]}}